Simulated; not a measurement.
{"molecule": "RhHF2", "what": "How difluorohydridorhodium ionises, takes up an electron and breaks into ions, in the gas", "formula": "HF2Rh", "about": "Each species is calculated as one molecule in vacuum, in its lowest form found. Molecules are chosen to fill series, and some have never been made.", "series": ["The ions of MHF2, in the gas", "The ions of RhF2X, in the gas", "The ions of RhHX2, in the gas", "The ions of RhH₃₋ₙFₙ, in the gas", "The ions of RhHFₙ, in the gas", "Ions by the loss of H from MHF2, in the gas", "Ions by the loss of X from RhF2X, in the gas", "Ions by the loss of H from RhHX2, in the gas", "Ions by the loss of H from RhH₃₋ₙFₙ, in the gas", "Ions by the loss of H from RhHFₙ, in the gas", "Ions by the loss of F from MHF2, in the gas", "Ions by the loss of F from RhF2X, in the gas", "Ions by the loss of X from RhHX2, in the gas", "Ions by the loss of F from RhH₃₋ₙFₙ, in the gas"], "method": {"program": "PySCF 2.15.1, with density fitting. Our own code converges most of its orbitals, by direct minimisation, moves the atoms, and does some of its sums in a faster order.", "structures": "Relaxed in ωB97X-D3(BJ) and def2-TZVP (def2-SVP on C and H past 12 atoms), with core potentials beyond Kr, and with diffuse s and p functions for an anion. Differences of its forces gave the harmonic vibrations. Hirshfeld's charges and spins rest on spherical, spin-restricted Hartree–Fock atoms in their ground configurations, with fractional fillings.", "search": "A neutral's shapes, conformers and spins were searched with the learned potential OrbMol-v2, and then with DFT. Each ion was relaxed in its likely spins, first in def2-SVP, from the neutral's structure, from forms that the potential proposed and, with up to 8 atoms, from stretched and bent ones. It's the lowest form that any start reached, even if its bonds changed. Other isomers weren't searched for, and may lie lower.", "energies": "Differences of single points on those structures, with all electrons and scalar relativity (X2C), in x2c-TZVPPall with diffuse s, p and d functions (on H, x2c-TZVPall with a diffuse s). Each electronic state is the lowest found in ωB97X-D3(BJ), and the other methods start from it. Open shells are unrestricted, and so is a singlet where that was found to lower it. The main method is ωB97M-V, whose VV10 term is added after convergence, and B2GP-PLYP is a double hybrid. Each species has the spin that is lowest in ωB97M-V, unless all three other functionals put another lower. PBE0, and r²SCAN more so, tend to spread a hole or an extra electron too widely, which makes such ions too stable. An anion counts only if it holds its electron, in ωB97M-V and at its own structure, since the energy of one that doesn't depends on the basis.", "CCSD(T)": "On BHandHLYP's determinant of the same state, in x2c-QZVPPall with diffuse s to f functions (on H, x2c-TZVPPall with diffuse s and p). The empty orbitals are cut to the natural ones with fillings over about 10⁻⁴, and MP2 adds the rest. The valence is correlated, with the outer core of groups 1 to 12 and the filled d shell of groups 13 and 14. It isn't extrapolated to a complete basis.", "shared_terms": "Every method's value includes the same spin–orbit shift, from two-component X2C with Boettger's screening, in a split-valence basis, with 30% exact and 70% non-collinear Slater exchange, whose spin part is scaled where a transition metal's spin would otherwise change. In tests that scaling itself lowered a state by up to 0.14 eV (2% of an ionisation energy), and which states had it isn't recorded. The shift can also miss much of a degenerate level's lowering, which matters most in small radicals of heavy metals. Adiabatic values and thresholds are for 0 K, with the same unscaled zero-point energies. Vertical ones have none. An affinity is positive where the anion lies below the neutral.", "neutrals_whose_search_was_refined_in_PBE0-D3(BJ)_in_dft": ["RhHF2", "RhF2"]}, "checks_against_measurements": ["On 24 measured vertical ionisation energies of transition metals' compounds (d⁰ and d¹⁰ halides and oxides, metallocenes and two carbonyls), ωB97M-V is off by a mean of 0.22 eV (2.3%), which passes the limit of 5% that was set beforehand, as do its trends. It had no case like this one, so this counts as unchecked.", "On 23 measured adiabatic ionisation energies of transition metals' compounds (small oxides, carbonyls, Cp compounds and three monofluorides), ωB97M-V is off by a mean of 0.22 eV (2.9%), which passes the limit of 5% that was set beforehand, as do its trends. It had no case like this one, so this counts as unchecked.", "On 36 measured adiabatic electron affinities of transition metals' compounds (mostly oxides and carbonyls, with only two halides), ωB97M-V is off by a mean of 0.20 eV (9.8%), which passes the limit of 12% that was set beforehand, as do its trends. It had no case like this one, so this counts as unchecked.", "On 14 measured vertical detachment energies (two thirds of them of metal halides' closed-shell anions), ωB97M-V is off by a mean of 0.13 eV (2.7%), but that is too few to judge. It gave no value for 1 more. Its mean signed error is -2.0%, and its largest is 0.22 eV. Its differences between related molecules are 17% off, and 5 of the 5 that are clearly not zero have the right sign. The other methods' mean errors are PBE0-D3(BJ) 11.1% on 14, r²SCAN-D4 15.0% on 14, B2GP-PLYP-D3(BJ) 5.4% on 14, CCSD(T) 1.2% on 14.", "On 16 measured thresholds of dissociative ionisation (of halomethanes, three hydrides and three carbonyls), ωB97M-V is off by a mean of 0.25 eV (2.1%), which passes the limit of 3% that was set beforehand, as do its trends. It had no case like this one, so this counts as unchecked.", "Vertical affinities and the other thresholds have no check of their own."], "check_of_the_search": "120 of these molecules, of up to 25 atoms, were drawn at random and calculated again from other starts, with twice the search. Of 63 main-group ones, 59 kept their ionisation energies and adiabatic affinity within 0.05 eV (about 0.5% of an ionisation energy), and in 1 a value changed by over 0.2 eV or only one search found the ion. Of 57 with a transition metal, 54 kept their ionisation energies and adiabatic affinity within 0.05 eV (about 0.5% of an ionisation energy), and in none a value changed by over 0.2 eV or only one search found the ion.", "check_in_a_second_code": "Psi4 1.11 repeated ωB97M-V's single points for 56 small molecules drawn at random, from its own first guess and with no search for the electronic state. Of 99 adiabatic ionisation energies and affinities, 88 agree within 0.02 eV (about 0.2% of an ionisation energy, or 1% of an affinity), and 9 differ by over 0.1 eV. In 8 of those Psi4's total energies are the higher, as they would be if it stopped in a higher state. The median difference is 0.3 meV. ", "ionisation": {"vertical_ionisation_energy": {"eV": {"ωB97M-V": 10.95, "PBE0-D3(BJ)": 10.73, "r²SCAN-D4": 10.44, "B2GP-PLYP-D3(BJ)": 10.78, "CCSD(T)": 10.84}, "agreement": "They agree on its sign, and span 0.51 eV (5% of ωB97M-V's).", "of_which_eV": {"spin–orbit": 0.02}}, "adiabatic_ionisation_energy": {"eV": {"ωB97M-V": 10.78, "PBE0-D3(BJ)": 10.56, "r²SCAN-D4": 10.33, "B2GP-PLYP-D3(BJ)": 10.61, "CCSD(T)": 10.68}, "agreement": "They agree on its sign, and span 0.45 eV (4% of ωB97M-V's).", "of_which_eV": {"zero-point": 0.01, "spin–orbit": 0.02}}, "the_ion's_relaxation_from_the_neutral's_structure_in_ωB97M-V_eV": -0.18, "the_orbital_that_is_emptied_in_ωB97M-V": {"percent_on": {"Rh 4d": 70, "F 2p": 16, "Rh 5s": 8, "H 1s": 5}, "rms_radius_Å": 1.2, "without_that_electron_it_is_a": "quartet"}}, "attachment": {"vertical_electron_affinity": {"eV": {"ωB97M-V": 2.7, "PBE0-D3(BJ)": 2.58, "r²SCAN-D4": 2.44, "B2GP-PLYP-D3(BJ)": 2.75, "CCSD(T)": 2.74}, "agreement": "They agree on its sign, and span 0.31 eV (11% of ωB97M-V's).", "of_which_eV": {"spin–orbit": -0.01}}, "adiabatic_electron_affinity": {"eV": {"ωB97M-V": 3.0, "PBE0-D3(BJ)": 2.82, "r²SCAN-D4": 2.69, "B2GP-PLYP-D3(BJ)": 3.0, "CCSD(T)": 2.99}, "agreement": "They agree on its sign, and span 0.31 eV (10% of ωB97M-V's).", "of_which_eV": {"zero-point": 0.03, "spin–orbit": 0.0}}, "anion's_vertical_detachment_energy": {"eV": {"ωB97M-V": 3.26, "PBE0-D3(BJ)": 3.12, "r²SCAN-D4": 2.97, "B2GP-PLYP-D3(BJ)": 3.3, "CCSD(T)": 3.28}, "agreement": "They agree on its sign, and span 0.33 eV (10% of ωB97M-V's).", "of_which_eV": {"spin–orbit": -0.03}}, "the_ion's_relaxation_from_the_neutral's_structure_in_ωB97M-V_eV": -0.27, "the_extra_electron's_orbital_in_the_relaxed_anion_in_ωB97M-V": {"percent_on": {"Rh 4d": 77, "F 2p": 10, "Rh 5s": 10}, "rms_radius_Å": 1.2, "without_that_electron_it_is_a": "triplet"}}, "breaking": {"a_threshold_is": "The least energy that an electron has to bring, for two parts at rest in their lowest forms. An ion can appear later than that, since no barrier or rate of breaking is calculated, and attachment happens only at the molecule's resonances, which aren't calculated either. A negative threshold means that the step gives out energy. To break a bond into neutrals or an ion pair, an electron usually has to excite the molecule first, which can take several eV more than the energy given. Only the breaks that are listed were calculated, and another, such as one within a ligand or the loss of H2 or HX, may need less.", "breaks": [{"parts": [{"species": "RhF2", "name": "rhodium difluoride", "spins": {"RhF2": "quartet", "RhF2⁺": "triplet", "RhF2⁻": "triplet"}, "in_ωB97M-V_eV": {"adiabatic ionisation energy": 10.78, "adiabatic electron affinity": 2.51}}, {"species": "H", "name": "hydrogen atom", "spins": {"H": "doublet", "H⁺": "singlet", "H⁻": "singlet"}, "in_ωB97M-V_eV": {"adiabatic ionisation energy": 13.45, "adiabatic electron affinity": 0.76}}], "thresholds": [{"bond dissociation energy at 0 K": "RhHF2 → RhF2 + H", "eV": {"ωB97M-V": 1.99, "PBE0-D3(BJ)": 2.02, "r²SCAN-D4": 2.4, "B2GP-PLYP-D3(BJ)": 1.97, "CCSD(T)": 2.11}, "agreement": "They agree on its sign, and span 0.43 eV (22% of ωB97M-V's).", "of_which_eV": {"zero-point": -0.19, "spin–orbit": 0.02}}, {"dissociative ionisation": "e⁻ + RhHF2 → RhF2⁺ + H + 2 e⁻", "eV": {"ωB97M-V": 12.77, "PBE0-D3(BJ)": 12.71, "r²SCAN-D4": 12.9, "B2GP-PLYP-D3(BJ)": 12.74, "CCSD(T)": 12.93}, "agreement": "They agree on its sign, and span 0.22 eV (2% of ωB97M-V's).", "of_which_eV": {"zero-point": -0.16, "spin–orbit": 0.0}, "dissociation_energy_of_RhHF2⁺_into_these_in_ωB97M-V_eV": 2.0}, {"dissociative ionisation": "e⁻ + RhHF2 → RhF2 + H⁺ + 2 e⁻", "eV": {"ωB97M-V": 15.44, "PBE0-D3(BJ)": 15.66, "r²SCAN-D4": 16.01, "B2GP-PLYP-D3(BJ)": 15.55, "CCSD(T)": 15.71}, "agreement": "They agree on its sign, and span 0.57 eV (4% of ωB97M-V's).", "of_which_eV": {"zero-point": -0.19, "spin–orbit": 0.02}, "dissociation_energy_of_RhHF2⁺_into_these_in_ωB97M-V_eV": 4.67}, {"dissociative attachment": "e⁻ + RhHF2 → RhF2⁻ + H", "eV": {"ωB97M-V": -0.52, "PBE0-D3(BJ)": -0.4, "r²SCAN-D4": -0.15, "B2GP-PLYP-D3(BJ)": -0.66, "CCSD(T)": -0.55}, "agreement": "They agree on its sign, and span 0.51 eV (98% of ωB97M-V's).", "of_which_eV": {"zero-point": -0.21, "spin–orbit": -0.01}, "dissociation_energy_of_RhHF2⁻_into_these_in_ωB97M-V_eV": 2.48}, {"dissociative attachment": "e⁻ + RhHF2 → RhF2 + H⁻", "eV": {"ωB97M-V": 1.23, "PBE0-D3(BJ)": 1.44, "r²SCAN-D4": 1.72, "B2GP-PLYP-D3(BJ)": 1.47, "CCSD(T)": 1.39}, "agreement": "They agree on its sign, and span 0.49 eV (40% of ωB97M-V's).", "of_which_eV": {"zero-point": -0.19, "spin–orbit": 0.02}, "dissociation_energy_of_RhHF2⁻_into_these_in_ωB97M-V_eV": 4.23}, {"ion pair": "e⁻ + RhHF2 → RhF2⁺ + H⁻ + e⁻", "eV": {"ωB97M-V": 12.01, "PBE0-D3(BJ)": 12.13, "r²SCAN-D4": 12.22, "B2GP-PLYP-D3(BJ)": 12.23, "CCSD(T)": 12.21}, "agreement": "They agree on its sign, and span 0.22 eV (2% of ωB97M-V's).", "of_which_eV": {"zero-point": -0.16, "spin–orbit": 0.0}}]}, {"parts": [{"species": "RhHF", "name": "fluorohydridorhodium", "spins": {"RhHF": "doublet"}, "notes": ["Its ions weren't calculated here."]}, {"species": "F", "name": "fluorine atom", "spins": {"F": "doublet", "F⁺": "triplet", "F⁻": "singlet"}, "in_ωB97M-V_eV": {"adiabatic ionisation energy": 17.43, "adiabatic electron affinity": 3.34}}], "thresholds": [{"bond dissociation energy at 0 K": "RhHF2 → RhHF + F", "eV": {"ωB97M-V": 3.83, "PBE0-D3(BJ)": 3.92, "r²SCAN-D4": 4.3, "B2GP-PLYP-D3(BJ)": 3.86, "CCSD(T)": 3.96}, "agreement": "They agree on its sign, and span 0.47 eV (12% of ωB97M-V's).", "of_which_eV": {"zero-point": -0.07, "spin–orbit": -0.02}}, {"dissociative ionisation": "e⁻ + RhHF2 → RhHF + F⁺ + 2 e⁻", "eV": {"ωB97M-V": 21.26, "PBE0-D3(BJ)": 21.35, "r²SCAN-D4": 21.83, "B2GP-PLYP-D3(BJ)": 21.23, "CCSD(T)": 21.29}, "agreement": "They agree on its sign, and span 0.60 eV (3% of ωB97M-V's).", "of_which_eV": {"zero-point": -0.07, "spin–orbit": -0.02}, "dissociation_energy_of_RhHF2⁺_into_these_in_ωB97M-V_eV": 10.49}, {"dissociative attachment": "e⁻ + RhHF2 → RhHF + F⁻", "eV": {"ωB97M-V": 0.5, "PBE0-D3(BJ)": 0.7, "r²SCAN-D4": 1.02, "B2GP-PLYP-D3(BJ)": 0.5, "CCSD(T)": 0.62}, "agreement": "They agree on its sign, and span 0.52 eV (104% of ωB97M-V's).", "of_which_eV": {"zero-point": -0.07, "spin–orbit": -0.02}, "dissociation_energy_of_RhHF2⁻_into_these_in_ωB97M-V_eV": 3.5}]}], "notes": ["Some or all of the channels that give an ion of RhHF are missing here, and they may need much less than those given."]}, "structures": [{"species": "RhHF2", "spin": "triplet", "⟨S²⟩_in_ωB97M-V": 2.01, "spins_relaxed": ["singlet", "triplet"], "electronic_energies_of_other_low_spins_over_this_one_eV": {"singlet": {"ωB97M-V": 0.33, "PBE0-D3(BJ)": 0.32, "r²SCAN-D4": 0.32, "B2GP-PLYP-D3(BJ)": 0.36, "note": "This is a mixture of spins (⟨S²⟩ is 0.98 in ωB97M-V), so the pure singlet's gap may differ much. It's probably about twice as large."}}, "in_ωB97X-D3(BJ)": {"parts": [{"part": "Rh", "count": 1, "Hirshfeld_charge_e": 0.6, "Hirshfeld_spin": 1.65}, {"part": "H", "count": 1, "distances_Å": {"Rh–H": 1.519}, "Hirshfeld_charge_e": 0.0, "Hirshfeld_spin": -0.01}, {"part": "F", "count": 1, "distances_Å": {"Rh–F": 1.851}, "Hirshfeld_charge_e": -0.3, "Hirshfeld_spin": 0.17}, {"part": "F", "count": 1, "distances_Å": {"Rh–F": 1.841}, "Hirshfeld_charge_e": -0.3, "Hirshfeld_spin": 0.19}], "angles_degrees": {"F–Rh–F": [172], "F–Rh–H": [87, 102]}, "zero_point_energy_eV": 0.284, "harmonic_wavenumbers_cm⁻¹": "156 192 584 680 718 2246", "atoms_Å": "Rh 0.000 0.000 0.000; H -0.538 0.753 -1.205; F -1.658 0.278 0.774; F 1.709 -0.414 -0.546"}}, {"species": "RhHF2⁺", "spin": "quartet", "⟨S²⟩_in_ωB97M-V": 3.76, "spins_relaxed": ["doublet", "quartet"], "electronic_energies_of_other_low_spins_over_this_one_eV": {"doublet": {"ωB97M-V": 0.35, "PBE0-D3(BJ)": 0.5, "r²SCAN-D4": 0.56, "B2GP-PLYP-D3(BJ)": 0.41}}, "starts_relaxed": {"by the learned potential": 42, "by DFT": 15}, "in_ωB97X-D3(BJ)": {"parts": [{"part": "Rh", "count": 1, "Hirshfeld_charge_e": 1.09, "Hirshfeld_spin": 2.22}, {"part": "H", "count": 1, "distances_Å": {"Rh–H": 1.528}, "Hirshfeld_charge_e": 0.13, "Hirshfeld_spin": 0.03}, {"part": "F", "count": 2, "distances_Å": {"Rh–F": 1.781}, "Hirshfeld_charge_e": -0.11, "Hirshfeld_spin": 0.37}], "angles_degrees": {"F–Rh–F": [175], "F–Rh–H": [92, 93]}, "zero_point_energy_eV": 0.295, "harmonic_wavenumbers_cm⁻¹": "121 169 716 732 817 2206", "atoms_Å": "Rh 0.000 0.000 0.000; H -0.319 0.944 -1.158; F -1.593 0.260 0.752; F 1.627 -0.354 -0.634"}}, {"species": "RhHF2⁻", "spin": "doublet", "⟨S²⟩_in_ωB97M-V": 0.75, "spins_relaxed": ["doublet", "quartet"], "starts_relaxed": {"by the learned potential": 24, "by DFT": 8}, "in_ωB97X-D3(BJ)": {"parts": [{"part": "Rh", "count": 1, "Hirshfeld_charge_e": 0.06, "Hirshfeld_spin": 0.91}, {"part": "H", "count": 1, "distances_Å": {"Rh–H": 1.52}, "Hirshfeld_charge_e": -0.12, "Hirshfeld_spin": -0.02}, {"part": "F", "count": 2, "distances_Å": {"Rh–F": 1.959}, "Hirshfeld_charge_e": -0.47, "Hirshfeld_spin": 0.05}], "angles_degrees": {"F–Rh–F": [171], "F–Rh–H": [94]}, "zero_point_energy_eV": 0.257, "harmonic_wavenumbers_cm⁻¹": "145 204 483 517 611 2183", "atoms_Å": "Rh 0.000 0.000 0.000; H -0.276 0.944 -1.160; F -1.746 0.284 0.841; F 1.800 -0.467 -0.615"}}], "run_times": ["ωB97X-D3(BJ) relaxations of a neutral species, with its vibrations, and its single points in four functionals and with spin–orbit coupling, and its ions at that structure, its Hartree–Fock orbitals and its dipole in small fields, in PySCF, 4 runs (1 to 4 atoms): 6 to 521 s each on 4 vCPUs (AMD EPYC).", "CCSD(T) in a quadruple-zeta basis, in PySCF, 13 runs (3 to 4 atoms): 75 to 456 s each on 8 vCPUs (AMD EPYC, Intel Xeon).", "search over the ions' shapes, conformers and spins, with the learned potential OrbMol-v2, 2 runs (3 to 4 atoms): 28 to 29 s each on 4 vCPUs (AMD EPYC).", "ωB97X-D3(BJ) relaxations of a cation, with its vibrations, and its single points in four functionals and with spin–orbit coupling, in PySCF, 4 runs (1 to 4 atoms): 4 to 295 s each on 4 vCPUs (AMD EPYC).", "ωB97X-D3(BJ) relaxations of an anion, with its vibrations, and its single points in four functionals and with spin–orbit coupling, in PySCF, 4 runs (1 to 4 atoms): 4 to 509 s each on 4 vCPUs (AMD EPYC).", "CCSD(T) in a quadruple-zeta basis, in PySCF, 6 runs (1 atoms): 4 to 8 s each on 4 vCPUs (AMD EPYC).", "search over shapes, conformers and spins, with the learned potential OrbMol-v2 (3 atoms): 19 s on 4 vCPUs (Intel Xeon).", "ωB97X-D3(BJ) relaxations of a neutral species, with its vibrations, and its single points in four functionals and with spin–orbit coupling, in PySCF (3 atoms): 157 s on 4 vCPUs (AMD EPYC)."]}